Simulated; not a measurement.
{"formula": "Zr3Co6P5", "space_group": "Pmmn", "property": "magnetic ground state among collinear orders", "method": {"name": "r²SCAN", "program": "dft", "known_error": "On metals of V to Ni other than oxides and halides in our tests, it told rightly whether a magnet has a net moment or is an antiferromagnet in 82 of 96, made strong magnets' net moments 14% too large on average, and gave moments to 13 of 22 that have no magnetic order. Its competing phases and elements may have used any of our builds. Put on one zero, their energies agreed within 0.13 meV per atom in nine of ten, but about one magnetic run in fifty ended in another state."}, "notes": ["The moments are spins alone, and a site's is that within a sphere whose radius is about 0.4 of its atom's shortest bond.", "A label such as Zr1 counts that element's sites, in the structure's order.", "The polarisation is averaged over about 0.1 eV.", "Moments that are too large can reverse the polarisation's sign, as they do in iron.", "r²SCAN puts the magnetic metals Cr, Fe and Co too low in energy beside many of their compounds, so one that has been made can seem unstable, most of all where that element is among its competing phases.", "In our tests r²SCAN made most magnetic metals' net moments too large, a few by over half. A weak moment can be several times too large, and even a large one may not be real."], "caution": "Some of these results are doubtful; see the notes after them.", "values": {"magnetic_order": "ferrimagnetic", "kind_of_order_is_decided_in_this_method": true, "net_moment_μB_per_formula_unit": 0.65, "magnetisation_T": 0.042, "site_moments_μB": {"Zr1": 0.06, "Co1": -0.24, "Co2": 0.88, "Co3": 0.71, "Co4": -0.7}, "spin_polarisation_at_fermi_level_percent": 12, "list_of_orders": [{"order": "the ground state's order (spins opposed in none of the Co3–Co3 pairs at 2.58 Å, none of the Co4–Co4 pairs at 2.77 Å, all of the Co3–Co4 pairs at 3.96 Å and none of the Co4–Co4 pairs at 4.37 Å)", "energy_meV_per_magnetic_atom": 0}, {"order": "spins opposed in none of the Co3–Co3 pairs at 2.58 Å, all of the Co4–Co4 pairs at 2.77 Å, all of the Co3–Co4 pairs at 3.96 Å and none of the Co4–Co4 pairs at 4.37 Å (0.4 to 0.9 μB on Co)", "energy_meV_per_magnetic_atom": 7.4}, {"order": "spins opposed in none of the Co3–Co3 pairs at 2.58 Å, all of the Co4–Co4 pairs at 2.77 Å, all of the Co3–Co4 pairs at 3.96 Å and none of the Co4–Co4 pairs at 4.37 Å (0.3 to 0.9 μB on Co)", "energy_meV_per_magnetic_atom": 7.4}, {"order": "spins opposed in all of the Co3–Co3 pairs at 2.58 Å, none of the Co4–Co4 pairs at 2.77 Å, all of the Co3–Co4 pairs at 3.96 Å and none of the Co4–Co4 pairs at 4.37 Å", "energy_meV_per_magnetic_atom": 19.6}]}, "structure": {"origin_choice": 2, "cell": {"a": 3.615, "b": 11.227, "c": 8.898}, "sites": [["Zr", "2a", 0.25, 0.25, 0.2421], ["Zr", "4e", 0.25, 0.594, 0.2563], ["Co", "2b", 0.25, 0.75, 0.0173], ["Co", "2b", 0.25, 0.75, 0.5206], ["Co", "4e", 0.25, 0.0814, 0.4905], ["Co", "4e", 0.25, 0.5553, 0.9046], ["P", "2a", 0.25, 0.25, 0.6232], ["P", "4e", 0.25, 0.1314, 0.973], ["P", "4e", 0.25, 0.5772, 0.6529]], "relaxed_in": "r²SCAN", "starting_structure": "a calculated one from the Alexandria database"}, "ground_state": {"method": "r²SCAN", "program": "dft", "energy_above_hull_meV_per_atom": 41}, "notes_on_the_results": {"notes": ["By their coarse meshes of k-points, the list's energies can be several meV off.", "Spins are parallel out to 3.79 Å, and opposed in all of the Co3–Co4 pairs at 3.96 Å and in all at 3.99 Å. That leaves out the Co atoms with smaller moments.", "This is the lowest state found from 78 collinear starts. The list's distances and energies, per magnetic atom, are from rougher runs with fewer k-points, on the structure relaxed from parallel spins. Some spins of a parallel start turned over by themselves, so there is no relaxed parallel state to compare with. The list leaves out further states, from +22 up. The atoms that count as magnetic here are 5/6 of the Co."]}}